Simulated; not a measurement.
{"formula": "CsTlRhF6", "space_group": "P312", "property": "relaxed structure and formation energy", "method": {"name": "r²SCAN", "program": "our DFT code", "known_error": "On oxides and halides in our tests, it missed measured formation enthalpies by 0.07 eV per atom and volumes by 1% on average. Its competing phases and elements may have used any of our builds. Put on one zero, their energies agreed within 0.13 meV per atom in nine of ten, but about one magnetic run in fifty ended in another state."}, "notes": ["The values with spin–orbit coupling rest on a further run, with no atom moved and the spins started along c. All the others leave it out. In our tests on six compounds, our DFT code and VASP differed by 0.01 eV per atom on average in the coupling's effect on the formation energy.", "The hull is built from a list of measured and predicted phases of these elements, in the same method. Most of those were relaxed by a learned potential and then loosely by DFT, which in a few left the potential's cell as it was.", "In our tests the cohesive energies of 22 transition metals missed by 0.4 eV per atom on average, and a compound carries its elements' errors in proportion.", "Without spin–orbit coupling, which lowers free atoms of Tl, Pb, Bi and Po, the cohesive energy is too high.", "The formation energy is relative to bcc Cs, hcp Tl, fcc Rh and F₂ molecules.", "Our list of phases has no other structure of this formula, so none was compared.", "Its gap is called direct or indirect in the zone of the magnetic cell, which is twice as large as the crystal's primitive cell and folds its bands.", "The magnetic orders were compared without spin–orbit coupling, which is strong on Rh, and can change which is lowest.", "r²SCAN can choose the wrong magnetic order, or give one to a crystal that really has none."], "caution": "Some of these results are doubtful; see the notes after them.", "values": {"formation_energy_eV_per_atom": -2.147, "energy_above_hull_meV_per_atom": 60, "cohesive_energy_eV_per_atom": 3.64, "band_gap_eV": 0.3, "gap_is_direct": false, "least_direct_gap_eV": 0.36, "density_g_per_cm3": 4.61, "volume_Å3_per_atom": 22.19, "magnetic_order": "antiferromagnetic", "kind_of_order_is_decided_in_this_method": false, "net_moment_μB_per_formula_unit": 0.0, "formation_energy_with_spin_orbit_eV_per_atom": -2.129, "band_gap_with_spin_orbit_eV": 0.24, "dimensions_of_bonding": 3, "is_polar": false, "nearest_neighbours_Å": {"Rh–F": 1.93, "Tl–F": 2.61, "Cs–F": 3.01}, "neighbours": {"Cs": "6 F at 3.01 Å [CsF₆ octahedron, angles 84 to 106°]", "Tl": "6 F at 2.61 Å", "Rh": "6 F at 1.93 Å [RhF₆ octahedron]", "F": "1 Rh at 1.93 Å, 1 Tl at 2.61 Å (Rh–F–Tl 105°) and 1 Cs at 3.01 Å"}, "shortest_distances_of_other_pairs_Å": {"Tl–Rh": 3.62}, "lowest_mixture_of_other_formulas": [{"formula": "Cs2RhF6", "space_group": "P-3m1", "share_of_atoms": 0.5, "formation_energy_eV_per_atom": -2.474, "structure_is_from": "the Materials Project"}, {"formula": "Tl2RhF7", "space_group": "P2_1/c", "share_of_atoms": 0.278, "formation_energy_eV_per_atom": -1.955, "structure_is_by_analogy": true}, {"formula": "Tl3RhF6", "space_group": "C2/m", "share_of_atoms": 0.139, "formation_energy_eV_per_atom": -1.935, "structure_is_by_analogy": true}, {"formula": "TlRhF4", "space_group": "C2/c", "share_of_atoms": 0.083, "formation_energy_eV_per_atom": -1.897, "structure_is_from": "OQMD"}], "energy_above_that_mixture_meV_per_atom": 60}, "structure": {"cell": {"a": 6.274, "c": 5.856}, "sites": [["Cs", "1a", 0, 0, 0], ["Tl", "1d", "1/3", "2/3", 0.5], ["Rh", "1f", "2/3", "1/3", 0.5], ["F", "6l", 0.4126, 0.0786, 0.6866]], "relaxed_in": "r²SCAN", "before_relaxation": {"source": "a calculated one from the Alexandria database", "space_group": "P312", "cell": {"a": 6.429, "c": 5.762}, "sites": [["Cs", "1a", 0, 0, 0], ["Tl", "1d", "1/3", "2/3", 0.5], ["Rh", "1f", "2/3", "1/3", 0.5], ["F", "6l", 0.4144, 0.0803, 0.6921]]}}, "notes_on_the_results": {"notes": ["DFT reaches this structure both by itself and after a learned potential has taken the relaxation's first steps. No distortion of lower symmetry was looked for, except any that an order of spins or orbitals brings, so the crystal may be unstable against one.", "Through its 6 F, Tl shares edges with 3 Rh. Through its 6 F, Rh shares edges with 3 Tl. That count leaves out Cs.", "The magnetic order is undecided, since the lowest states are too close to rank with confidence.", "The gap depends on the order: in r²SCAN and on the same k-points, another state, with a net moment of 1.0 μB per formula unit, has a gap that is 0.08 eV narrower.", "Spin–orbit coupling changes the gap by at most a third, and on average narrows the direct gaps by under a third of the least one, so the bands are taken not to be inverted by it.", "Without a U, the gap in r²SCAN of a compound with moments on an open d shell can be several times too narrow."]}, "run_times": {"relaxation_and_ground_state": ["The learned potential PET-MAD, first guess at the structure, which DFT may not use (9 atoms): 11 s on 4 vCPUs (AMD EPYC).", "Our DFT code, r²SCAN single point, 9 runs: from 5 s (9 atoms, 80 k-points, light settings) to 48 s (9 atoms, 288 k-points, spin-polarised) on 4 vCPUs, summing to 2.4 min.", "Our DFT code, r²SCAN single point, 4 runs (spin-polarised, light settings): from 12 s (18 atoms, 48 k-points) to 24 s (36 atoms, 24 k-points) on 16 vCPUs (Intel Xeon), summing to 63 s.", "Our DFT code, r²SCAN relaxation, 5 runs (spin-polarised): from 6 s (9 atoms, 5×5×5 k-mesh, 2 steps) to 25 s (9 atoms, 288 k-points, 2 steps) on 16 vCPUs, summing to 89 s.", "Our DFT code, r²SCAN relaxation (9 atoms, 4×4×4 k-mesh, spin-polarised, 4 steps): 19 s on 4 vCPUs (Intel Xeon).", "Our DFT code, r²SCAN single point with band energies, 3 runs (18 atoms, spin-polarised): from 11 s (48 k-points, bands at 8 k-points) to 54 s (144 k-points, bands at 45 k-points) on 16 vCPUs (Intel Xeon), summing to 1.7 min.", "Our DFT code, r²SCAN+SOC single point with band energies, 2 runs (18 atoms, 48 k-points): 22 s (bands at 8 k-points) and 61 s (with a search for the band edges over many further k-points) on 16 vCPUs.", "Together these used 1.7 vCPU-hours."]}}